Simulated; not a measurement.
{"guest": "As", "face": "NiAl(110)", "about": "As in place of Al, from the face inwards. That bears on whether it gathers at the face of a growing film of NiAl, or is buried in it. The face was cut from the crystal with a = 2.88 Å, with Al and Ni outermost.", "method": "Plane-wave PAW DFT in VASP 6.6.1, with its usual datasets at 450 eV. rev-vdW-DF2 made the structures, from the proposals of the learned potential PET-MAD. RPBE, BEEF-vdW and r²SCAN+rVV10 are single points on those, with all lengths scaled to each one's own lattice. The face is an ideal one, in a small cell with no other defect, and energies are electronic unless they say otherwise. The slab is Al36Ni36, 10.3 Å thick with its lowest 24 atoms held, in a cell of 0.70 nm² by 23.7 Å. Its k-mesh is 3×3 for structures and 4×4 shifted for energies, which are extrapolated from a Gaussian smearing of 0.2 eV, and have a dipole correction. The slab's runs have no spin, and each state was tested for a magnet from one start in rev-vdW-DF2. Against rev-vdW-DF2's, lengths are +1.3% in RPBE, +0.7% in BEEF-vdW, -0.7% in r²SCAN+rVV10. The guest is counted from AsH3 less 3/2 H2, in the gas, and the atom that it replaces from solid Al, which needn't be in equilibrium with this compound.", "search": "One Al atom was replaced in each of 3 of its planes. At each site, PET-MAD relaxed 32 starts up to 1.5 Å off the site, and DFT the lowest one or two that stayed within 2.4 Å of it and left the other atoms on theirs. Any structure in which whole planes of the film had slid was set aside, even if lower, since these values are for the unfaulted film. The guest may be lower between the atoms, on top of the face, or where a neighbour has filled the site, none of which is sought here, and nor is any barrier.", "known_errors": ["Our check against measurements, mostly quoted ones, had only lone atoms in pure metals, with no halogen and only two on a lattice site. It added the interstitials' zero-point energies. For the deepest H's energy against the enthalpy of solution in the bulk, in 14 cases (H), rev-vdW-DF2 was off by a mean 0.11 eV (24% of their mean size), and by 21% in the changes between them, which met our mark. The first figure is 42% in RPBE, 52% in BEEF-vdW and 23% in r²SCAN+rVV10. For the face's state against the deepest, beside the enthalpy of segregation, in 15 cases (C, S, Si and H), rev-vdW-DF2 was off by a mean 0.29 eV (23% of their mean size), and by 56% in the changes between them, which missed our mark. The first figure is 25% in RPBE, 25% in BEEF-vdW and 30% in r²SCAN+rVV10. Those on a lattice site were off by 0.70 eV (50%) and 0.75 eV (79%), against measurements that we had marked beforehand as weak.", "In random samples, the differences between a case's states and tops moved by a mean 0.01 eV (1% of their mean size) and at most 0.10 eV, in 174 cases, with two more k-points each way in rev-vdW-DF2. Lone atoms' formation energies then moved by a mean 0.01 eV (1% of their mean size) and at most 0.14 eV, in 171 cases. The Bader charges' grid wasn't tested.", "Our DFT code, a second code with its own datasets, differed on the energies between states and tops by a mean 0.02 eV (1% of their mean size) and at most 0.14 eV, in 122 cases, and in r²SCAN+rVV10 by a mean 0.02 eV (1% of their mean size) and at most 0.15 eV, in 122 cases. It didn't repeat the formation energies.", "On lattice sites, a larger slab moved those differences in rev-vdW-DF2 by a mean 0.11 eV (13% of their mean size) and at most 0.53 eV, in 18 cases, and the formation energies by a mean 0.09 eV (5% of their mean size) and at most 0.59 eV, in 20 cases.", "Between the atoms, a larger slab moved those differences in rev-vdW-DF2 by a mean 0.08 eV (4% of their mean size) and at most 0.37 eV, in 9 cases, and the formation energies by a mean 0.05 eV (4% of their mean size) and at most 0.20 eV, in 9 cases.", "With three times the starts, on the same potential, 1 of 119 states and 1 of 15 tops were new or over 0.05 eV lower."], "sites": [{"site_under_the_outermost_atoms_Å": 0.0, "the_guest_lies": "in the site", "formation_energy_eV": {"rev-vdW-DF2": -0.57, "RPBE": -0.16, "BEEF-vdW": -0.49, "r²SCAN+rVV10": -0.43, "range": "0.41 eV, 99% of their mean size", "signs": "agree"}, "energy_over_that_at_4.2_Å_eV": {"rev-vdW-DF2": -1.45, "RPBE": -1.5, "BEEF-vdW": -1.53, "r²SCAN+rVV10": -1.62, "range": "0.17 eV, 11% of their mean size", "signs": "agree"}, "in_rev-vdW-DF2": {"move_off_the_site_Å": 0.13, "height_over_the_clean_face's_outermost_atoms_Å": 0.13, "nearest_neighbours_Å": {"Ni": [2.47, 2.47, 2.48, 2.48, 2.62, 2.62], "Al": [2.92, 2.92]}, "bader_charge_e": -0.3, "largest_move_of_a_film_atom_Å": 0.08, "it_and_its_neighbours_Å": "As 0.00 0.00 0.13; Ni -2.36 0.64 -0.20; Ni 2.36 -0.64 -0.20; Ni 1.44 2.00 -0.19; Ni -1.44 -2.00 -0.19; Ni -0.46 1.31 -2.09; Ni 0.46 -1.31 -2.09; Al -0.98 2.75 -0.03; Al 0.98 -2.75 -0.03"}}, {"site_under_the_outermost_atoms_Å": 2.1, "the_guest_lies": "in the site", "formation_energy_eV": {"rev-vdW-DF2": 0.61, "RPBE": 1.1, "BEEF-vdW": 0.8, "r²SCAN+rVV10": 0.89, "range": "0.49 eV, 58% of their mean size", "signs": "agree"}, "energy_over_that_at_4.2_Å_eV": {"rev-vdW-DF2": -0.27, "RPBE": -0.24, "BEEF-vdW": -0.24, "r²SCAN+rVV10": -0.29, "range": "0.05 eV, 19% of their mean size", "signs": "agree"}, "in_rev-vdW-DF2": {"move_off_the_site_Å": 0.02, "height_over_the_clean_face's_outermost_atoms_Å": -2.11, "nearest_neighbours_Å": {"Ni": [2.37, 2.37, 2.47, 2.47, 2.47, 2.47, 2.48, 2.48]}, "bader_charge_e": -0.27, "largest_move_of_a_film_atom_Å": 0.11, "it_and_its_neighbours_Å": "As 0.00 0.00 -2.11; Ni -0.48 1.36 -0.22; Ni 0.48 -1.36 -0.22; Ni 1.43 2.01 -2.14; Ni -1.43 -2.01 -2.14; Ni 2.38 -0.67 -2.14; Ni -2.38 0.67 -2.14; Ni 0.47 -1.34 -4.14; Ni -0.47 1.34 -4.14"}}, {"site_under_the_outermost_atoms_Å": 4.2, "the_guest_lies": "in the site", "formation_energy_eV": {"rev-vdW-DF2": 0.88, "RPBE": 1.34, "BEEF-vdW": 1.04, "r²SCAN+rVV10": 1.19, "range": "0.46 eV, 41% of their mean size", "signs": "agree"}, "in_rev-vdW-DF2": {"move_off_the_site_Å": 0.0, "height_over_the_clean_face's_outermost_atoms_Å": -4.17, "nearest_neighbours_Å": {"Ni": [2.46, 2.46, 2.47, 2.48, 2.48, 2.48, 2.48, 2.48], "Al": [2.92, 2.92, 2.92, 2.92, 2.95, 2.95]}, "bader_charge_e": -0.34, "largest_move_of_a_film_atom_Å": 0.07, "it_and_its_neighbours_Å": "As 0.00 0.00 -4.17; Ni -0.47 1.33 -2.16; Ni 0.47 -1.33 -2.16; Ni 0.48 -1.34 -6.19; Ni -0.48 1.34 -6.19; Ni -1.44 -2.02 -4.15; Ni 1.44 2.02 -4.15; Ni -2.39 0.67 -4.15; Ni 2.39 -0.67 -4.15; Al -0.97 2.75 -4.16; Al 0.97 -2.75 -4.16; Al 1.95 0.69 -6.22; Al -1.95 -0.69 -6.22; Al 1.96 0.70 -2.07; Al -1.96 -0.70 -2.07"}}], "run_times": ["a search with the learned potential PET-MAD, 4 runs (72 atoms): 50 to 82 s each on 16 vCPUs (AMD EPYC).", "rev-vdW-DF2 single point on a slab in our DFT code, 4 runs (72 atoms): 43 to 114 s each on 16 vCPUs (AMD EPYC, Intel Xeon).", "r²SCAN+rVV10 single point on a slab in our DFT code, 4 runs (72 atoms): 124 to 391 s each on 16 vCPUs (AMD EPYC, Intel Xeon)."]}